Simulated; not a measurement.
{"formula": "Ta4WIr5", "space_group": "P4/mmm", "property": "Bader charges", "method": {"name": "r²SCAN, with Bader's analysis of the density", "program": "our DFT code", "known_error": "In our tests on over 100 crystals, our DFT code's and VASP's mean charges of an element differed by 0.01 e in the median, and by about 0.3 e at most, in perchlorates, where our DFT code's match a calculation with all the electrons."}, "notes": ["Sites are numbered by element in the order of the structure's list, and are given only where an element's atoms differ by 0.05 e or more.", "A Bader charge is not an oxidation state: in a salt it's usually smaller, and in an alloy it also counts how the atoms share the space.", "Our own script averages the atoms' charges, and gives any maximum of the density on a bond between two like atoms of a non-metal or metalloid to those atoms.", "Electrons between the atoms, as in an electride, count as an atom's unless the density has a maximum there.", "The values leave out spin–orbit coupling."], "values": {"mean_charges_e": {"Ta": 1.27, "W": 0.96, "Ir": -1.21}, "charges_of_unlike_sites_e": {"Ir1": -1.28, "Ir2": -1.1, "Ir3": -1.29}, "mean_basin_volumes_Å3": {"Ta": 12.8, "W": 13.2, "Ir": 18.4}}, "structure": {"cell": {"a": 2.841, "c": 19.36}, "sites": [["Ta", "2g", 0, 0, 0.1998], ["Ta", "2g", 0, 0, 0.3998], ["W", "1a", 0, 0, 0], ["Ir", "1d", 0.5, 0.5, 0.5], ["Ir", "2h", 0.5, 0.5, 0.0967], ["Ir", "2h", 0.5, 0.5, 0.2999]], "relaxed_in": "r²SCAN", "starting_structure": "a calculated one from the Alexandria database"}, "ground_state": {"method": "r²SCAN", "program": "our DFT code", "energy_above_hull_meV_per_atom": 39, "magnetic_order": "none"}, "run_times": {"this_property": ["Our DFT code, r²SCAN single point with Bader charges (10 atoms, 576 k-points): 24 s on 4 vCPUs (AMD EPYC)."]}}